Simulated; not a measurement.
{"formula": "YZnAsO", "space_group": "P4/nmm", "property": "vacancy", "of": {"defect": "As vacancy", "charge": 0}, "method": {"name": "r²SCAN supercell, relaxed in a fixed cell", "program": "dft", "known_error": "In 25 pure metals the vacancy's energy was 0.3 eV from the measured one on average and up to 1.1 eV off, and five vacancies other than O's in compounds with a gap were 0.2 to 1.1 eV too low; no alloy or metallic compound was checked, and of magnetic compounds only two oxides, whose O vacancies were 0.3 and 0.9 eV too high."}, "notes": ["It is in a supercell of 64 atoms that repeats every 11.1 Å.", "In the compound the chemical potential of As is at most its element's, and wherever it is lower, the vacancy costs less by as much.", "Only the neutral defect was calculated, though in a crystal with a gap a charged one may cost less.", "The remaining notes are on the crystal's structure and ground state.", "The gap in r²SCAN is typically 20 to 30% too narrow, by our tests."], "values": {"formation_energy_with_its_atom_put_in_its_element_eV": 2.36, "the_same_with_no_atom_moved_eV": 2.93, "element_as": "black As (space group Cmce, not its usual form)", "change_of_net_moment_muB": 1.0}, "structure": {"origin_choice": 2, "cell": {"a": 3.938, "c": 8.88}, "sites": [["Y", "2c", 0.25, 0.25, 0.3783], ["Zn", "2a", 0.75, 0.25, 0], ["As", "2c", 0.25, 0.25, 0.8197], ["O", "2b", 0.75, 0.25, 0.5]], "relaxed_in": "r²SCAN", "starting_structure": "a calculated one from the Materials Project"}, "ground_state": {"method": "r²SCAN", "program": "dft", "energy_above_hull_meV_per_atom": 0, "magnetic_order": "none"}, "notes_on_the_results": {"notes": ["Relaxing moves the nearest atoms: 4 Zn by 0.29 Å inwards.", "The crystal's gap in r²SCAN is 1.61 eV, and the vacancy leaves 1.0 electrons in it, about 1.0 eV above the valence band (from 0.8 to 1.3 eV in this cell), and 3.0 empty states in it, about 1.3 eV above the valence band (from 0.8 to 1.5 eV in this cell).", "A learned potential (PET-OMat) gave DFT its first guess, and found no other low minimum by pushing the atoms around this vacancy."]}, "run_times": {"this_property": ["The learned potential PET-OMat, relaxations of a supercell with a vacancy (63 atoms, 1 defect position): 45 s on 16 vCPUs (AMD EPYC).", "r²SCAN relaxation in a fixed cell, 3 runs (2×2×2 k-mesh): from 21 s (63 atoms, 5 steps) to 23 s (63 atoms, spin-polarised, 2 steps) on 16 vCPUs (AMD EPYC), summing to 65 s.", "r²SCAN single point, 4 runs (63 atoms, spin-polarised): from 23 s (2×2×2 k-mesh) to 35 s (16 k-points) on 16 vCPUs (AMD EPYC), summing to 1.8 min.", "r²SCAN single point (8 atoms, 128 k-points): 5 s on 4 vCPUs (AMD EPYC).", "r²SCAN single point (8 atoms, 64 k-points): 6 s on 4 vCPUs (AMD EPYC).", "Together these used 59 vCPU-minutes.", "Its runs, timed or not, include those on the perfect crystal, but not any shared ones behind its element's energy."]}}